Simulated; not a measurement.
{"formula": "Cu2Au4GaSb", "space_group": "R-3m", "property": "Mössbauer parameters", "of": {"nucleus": "121Sb"}, "method": {"name": "r²SCAN", "program": "dft", "known_error": "In our tests its isomer shifts missed 16 measured ones by 0.5 mm/s on average, and its quadrupole couplings missed 83 measured ones of various elements, three of them Sb's, by 10% in the median."}, "notes": ["The parameters are for atoms at rest. Velocities are for the γ ray of 37.13 keV. The coupling is eQVzz, for the ground level's tabulated quadrupole moment Q of −543 mb (Stone, IAEA, INDC(NDS)-0833, 2021).", "The isomer shift is against InSb, from the density at the nucleus by a straight line that is fitted to the measured shifts of 16 sites. In our tests that line put InSb itself at +0.47 mm/s, and not at zero. How well it ranks similar crystals hasn't been tested.", "Spin–orbit coupling is left out, which can move the gradients at and beside Au and Sb. In our tests it moved some heavy elements' by next to nothing, and Bi's in Bi₂Se₃ by over half."], "structure": {"cell": {"a": 4.388, "c": 24.792}, "sites": [["Cu", "6c", 0, 0, 0.2596], ["Au", "6c", 0, 0, 0.1095], ["Au", "6c", 0, 0, 0.3709], ["Ga", "3a", 0, 0, 0], ["Sb", "3b", 0, 0, 0.5]], "relaxed_in": "r²SCAN", "starting_structure": "a calculated one from the Alexandria database"}, "values": {"sites": {"Sb": {"isomer_shift_mm_per_s": -3.49, "quadrupole_coupling_mm_per_s": -7.75, "Vzz_1e21_V_per_m2": 17.7, "asymmetry": 0, "Vzz_axis": "along c (towards a neighbouring Au)"}}}, "ground_state": {"method": "r²SCAN", "program": "dft", "energy_above_hull_meV_per_atom": 125, "magnetic_order": "none"}, "notes_on_the_results": {"notes": ["By Löwdin's projections, Sb's valence shell holds 1.90 s and 3.58 p electrons, of which the p orbital along the axis of Vzz holds 1.10 electrons, and the two across it 1.24 each on average. These counts move charge from anions to cations, so they compare only between sites with like neighbours, and to about 0.03 electron. In our tests an imbalance of under 0.2 electron followed the gradient poorly. In a few test crystals an s electron was worth about −19 mm/s of shift, and a p electron +1."]}, "run_times": {"this_property": ["r²SCAN single point with electric field gradients (8 atoms, 3,200 k-points): 24 s on 16 vCPUs (Intel Xeon).", "r²SCAN single point with electric field gradients (8 atoms, 1,350 k-points): 54 s on 4 vCPUs (Intel Xeon).", "r²SCAN single point (8 atoms, 722 k-points): 54 s on 4 vCPUs (Intel Xeon).", "Together these used 14 vCPU-minutes."]}}